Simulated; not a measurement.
{"formula": "K2Pb(CO3)2", "space_group": "R-3m", "property": "refractive index and optical absorption", "method": {"name": "r²SCAN with spin–orbit coupling, by independent particles, with the shift that would give HSE06's gap without the coupling, and without excitons, local fields or phonons", "program": "dft", "known_error": "In our tests it missed 15 measured gaps of compounds of Tl, Pb or Bi by 0.4 eV on average, mostly too low, and eight refractive indices were 4% too high."}, "notes": ["Each transition is smeared by 0.1 eV, which limits how well an onset is placed.", "Local fields, which are strong in a molecule or a molecular ion, would lower the index most along its bonds, and can halve the birefringence, though they hardly changed a carbonate's.", "The remaining notes are on the crystal's structure and ground state.", "The gap in r²SCAN is typically 20 to 30% too narrow, by our tests.", "With spin–orbit coupling a gap in r²SCAN is usually too narrow, so it needn't be nearer the real one than the gap without."], "values": {"refractive_index_at_long_wavelengths": 1.74, "electronic_permittivity": 3.03, "refractive_index_at_589_nm": 1.78, "refractive_index_at_589_nm_by_polarisation": {"across c": 1.83, "along c": 1.66}, "birefringence_at_long_wavelengths": 0.153, "birefringence_at_589_nm": 0.175, "abbe_number": 26, "onset_of_direct_absorption_at_1_per_μm_eV": 4.54, "onset_above_band_gap_eV": 0.23, "onset_of_direct_absorption_at_10_per_μm_eV": 4.61, "direct_absorption_at_589_nm_per_μm": 0, "efficiency_of_an_ideal_solar_cell_0.5_μm_thick_by_direct_absorption_percent": 0.0}, "structure": {"cell": {"a": 5.434, "c": 19.517}, "sites": [["K", "6c", 0, 0, 0.2022], ["Pb", "3a", 0, 0, 0], ["C", "6c", 0, 0, 0.4203], ["O", "18h", 0.1371, 0.8629, 0.579]], "relaxed_in": "r²SCAN", "starting_structure": "a calculated one, made by putting other elements into a structure from the Materials Project or the Crystallography Open Database and relaxing it with the learned potential PET-OMat"}, "ground_state": {"method": "r²SCAN", "program": "dft", "energy_above_hull_meV_per_atom": 18, "magnetic_order": "none"}, "notes_on_the_results": {"notes": ["Every transition is moved up by 0.86 eV, which without the coupling would make the least direct gap 4.81 eV, as in HSE06. The coupling narrows r²SCAN's least direct gap by 0.27 eV, to 3.68 eV, which the shift makes 4.54 eV. It narrows r²SCAN's band gap by 0.27 eV, and the same change turns the 4.58 eV in HSE06 into 4.31 eV.", "The polarisations' onsets lie close together: their spread, from where one reaches 1 per μm to where all do, is 0.05 eV.", "Up to 12 eV, the mean ε₂, smoothed by 0.1 eV, has 5 peaks, of which the lowest in energy and the most prominent are 3.5 at 4.9 eV, 2.4 at 6.4 eV, 3.2 at 8.0 eV and 3.3 at 8.8 eV.", "Without the coupling, by the same functional and shift, absorption would reach 1 per μm at 4.81 eV, which is 0.23 eV above its band gap of 4.58 eV; the spread between polarisations would be 0.35 eV; the index at 589 nm would be 1.75; the Abbe number would be 30.8; a film's efficiency would be 0.0%."]}, "run_times": {"this_property": ["r²SCAN single point (11 atoms, 108 k-points): 7 s on 4 vCPUs (Intel Xeon).", "HSE06 single point with band energies (11 atoms, 36 k-points, bands at 3 k-points): 13 s on 16 vCPUs (Intel Xeon).", "r²SCAN+SOC single point with band energies (11 atoms, 108 k-points, with a search for the band edges over many further k-points): 9 s on 16 vCPUs (Intel Xeon).", "r²SCAN+SOC single point with independent-particle optics (11 atoms, 108 k-points, 13,500-point k-mesh for the optics, 148 bands): 14 min on 16 vCPUs (Intel Xeon).", "r²SCAN single point with independent-particle optics (11 atoms, 108 k-points, 13,500-point k-mesh for the optics, 74 bands): 54 s on 16 vCPUs (Intel Xeon).", "r²SCAN single point with independent-particle optics (11 atoms, 108 k-points, 74 bands, k·p interpolation between the k-points): 24 s on 4 vCPUs (Intel Xeon).", "Together these used 4.0 vCPU-hours."]}}